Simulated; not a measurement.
{"formula": "ZnVP2O7", "space_group": "P-1", "property": "orbital make-up of the electronic states", "method": {"name": "r²SCAN+U (U = 1 eV on V), with Löwdin's projections of the states", "program": "our DFT code", "known_error": "In our tests on eleven compounds of Cr to Ni, VASP's U, which acts on other orbitals than our DFT code's, gave the d states 1 to 9 points more of the valence edge, in one made the lowest empty state another band's, and moved the d states' centre up by up to 0.4 eV and the anion's p down by up to 0.6 in the five where those were compared, while another choice of orbitals often changes a share by 10 to 60% of itself."}, "notes": ["Our DFT code projects the states on free atoms' orbitals, made orthogonal by Löwdin's method, and our own script averages over energy, so counts and shares are approximate.", "A shell's centre is the mean energy of the middle 80% of its filled states, over all its element's atoms, and its marks are the means around their 10% and 90% points. Its count includes its share of the bonds, so a formally empty shell has one too.", "In our tests against measurement (in arXiv:1505.05245 and arXiv:2007.11150), r²SCAN put the d states of Zn and Cd 1.6 to 3.2 eV too high.", "Energies are from the valence-band top, and states are counted down to −12 eV, or −17 for Zn 3d. A shell may have gaps between its marks, so its centre is a mean and needn't be a level. Weight in a distant band can pull a mark far out, and the centre too.", "The U lowers the filled states of the shell that it acts on and raises the empty ones, so these figures depend on its size.", "The shares of the highest filled and the lowest empty state are means over any states that are degenerate with them. Those within 0.3 eV can differ, since a flatter band nearby can outweigh that state.", "The remaining notes are on the crystal's structure and ground state.", "In our tests on oxides, the gap in r²SCAN with a U missed measured ones by 0.5 eV on average, and was about as often too wide as too narrow.", "r²SCAN+U can choose the wrong magnetic order, or give one to a crystal that really has none."], "caution": "Some of these results are doubtful; see the notes after them.", "structure": {"cell": {"a": 5.178, "b": 6.561, "c": 7.709, "alpha": 78.57, "beta": 85.08, "gamma": 71.99}, "sites": [["Zn", "2i", 0.1784, 0.3437, 0.3701], ["V", "2i", 0.1622, 0.8409, 0.8529], ["P", "2i", 0.3066, 0.8078, 0.4251], ["P", "2i", 0.2763, 0.3125, 0.8737], ["O", "2i", 0.1403, 0.6495, 0.4329], ["O", "2i", 0.1538, 0.0381, 0.338], ["O", "2i", 0.0881, 0.547, 0.8233], ["O", "2i", 0.1109, 0.1528, 0.9187], ["O", "2i", 0.4832, 0.2887, 0.0041], ["O", "2i", 0.5792, 0.7311, 0.3152], ["O", "2i", 0.419, 0.7953, 0.6068]], "relaxed_in": "r²SCAN+U (U = 1 eV on V)", "starting_structure": "a calculated one from the Materials Project"}, "values": {"filled_shells": {"Zn 3d": {"electrons_per_atom": 10.0, "centre_eV": -7.24, "lower_mark_eV": -8.6, "upper_mark_eV": -5.4}, "V 3d": {"electrons_per_atom": 3.4, "centre_eV": -0.72, "lower_mark_eV": -6.1, "upper_mark_eV": 0.0}, "P 3p": {"electrons_per_atom": 1.0, "centre_eV": -8.17, "lower_mark_eV": -10.0, "upper_mark_eV": -5.2}, "O 2p": {"electrons_per_atom": 4.9, "centre_eV": -6.05, "lower_mark_eV": -9.4, "upper_mark_eV": -3.7}}, "shares_within_0.3_eV_of_the_valence_band_top_percent": {"V 3d": 91, "O 2p": 7, "P 3p": 1, "the rest": 2}, "shares_within_0.3_eV_of_the_conduction_band_bottom_percent": {"O 2p": 6, "P 3p": 2, "V 3d": 1, "the rest": 92}, "shares_of_the_highest_filled_state_percent": {"V 3d": 89, "O 2p": 9, "P 3p": 1, "the rest": 1}, "shares_of_the_lowest_empty_state_percent": {"O 2p": 4, "P 3p": 1, "V 3d": 1, "the rest": 94}}, "ground_state": {"method": "r²SCAN+U", "program": "our DFT code", "energy_above_hull_meV_per_atom": 21, "magnetic_order": "antiferromagnetic"}, "notes_on_the_results": {"notes": ["What a shell has below the lowest energy that is counted, as in the 2s bands of N, O and F, is left out, so its count can be short. That limit may run through a band here, so the marks and centres of P 3p may depend on it.", "The rest of the states lies in shells that aren't named, such as most elements' outer s, or in no orbital, as between the atoms. At the conduction-band bottom it is so large that the named shells are a poor description. Most metals' empty p shells aren't projected on, so their neighbours' counts and shares take in part of that weight.", "The remaining notes are on the crystal's structure and ground state.", "The crystal's relaxation moved far from the starting structure.", "Another structure of this formula, one from the Materials Project in space group P2_1/c, lies 8 meV per atom below the crystal."]}, "run_times": {"this_property": ["Our DFT code, r²SCAN+U single point with density of states (22 atoms, 80 k-points, 792-point k-mesh for the density of states, spin-polarised): 7.1 min on 16 vCPUs (Intel Xeon)."]}}